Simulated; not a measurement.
{"formula": "Ba2GaNbO6", "space_group": "Fm-3m", "property": "point defect", "of": {"defect": "Si on Ga's site"}, "method": {"name": "DD-RSH-CAM supercell at one k-point, with the atoms held where r²SCAN left them after a search in PBEsol, and corrected for its size", "program": "VASP 6.6.1, with our DFT code for the band gap and the permittivities, and pydefect 0.10.1 for the correction", "known_error": "Seventeen donors' levels were 0.19 eV from measured ones on average, but the six deeper than 0.1 eV were 0.4 off and the worst 1.7."}, "notes": ["Charges from +1 to −1 were calculated, in a supercell of 60 atoms whose images lie 9.9 Å apart. There, at one mean-value k-point, away from Γ, VASP relaxed nine defect structures with PBEsol, and then, with r²SCAN, the best at each charge that the defect held. A relaxation stops, often at its first step in the second functional, once it is predicted to gain under 4 meV more in the first or 8 meV in the second, and that gain is counted. One that runs out of steps may have up to 50 meV left. The size correction (after Kumagai and Oba) uses a static permittivity of 33.", "Only the nearest neighbours are listed, so longer bonds may be left out.", "The remaining notes are on the crystal's structure and ground state.", "In a wide-gap oxide of Ti, V, Nb, Ta, Mo or W, the gap in r²SCAN is typically 0 to 15% below the measured edge of absorption, by our tests."], "caution": "Some of these results are doubtful; see the notes after them.", "values": {"host_band_gap_eV": 5.83, "stable_charges": [1, 0], "further_charges_may_be_stable": true, "transition_levels": [{"charges": "+1/0", "above_valence_band_eV": 4.53, "below_conduction_band_eV": 1.31}]}, "structure": {"cell": {"a": 8.064}, "sites": [["Ba", "8c", 0.25, 0.25, 0.25], ["Ga", "4a", 0, 0, 0], ["Nb", "4b", 0.5, 0.5, 0.5], ["O", "24e", 0.2516, 0, 0]], "relaxed_in": "r²SCAN", "starting_structure": "a calculated one from the Alexandria database"}, "ground_state": {"method": "r²SCAN", "program": "our DFT code", "energy_above_hull_meV_per_atom": 0, "magnetic_order": "none"}, "notes_on_the_results": {"notes": ["VASP then ran DD-RSH-CAM on two of the defect's structures and on the perfect cell, with the atoms held. Those are the states that were stable in r²SCAN or might become so, and the hybrid hasn't tested any other charge. The valence-band top is the perfect cell's highest level, moved by r²SCAN's step from its k-point to the true top, and the gap of 5.8 eV is DD-RSH-CAM's by our DFT code. DD-RSH-CAM's share of exact exchange falls from 100% at short range to 21% at long range, which is the inverse of the crystal's electronic permittivity, and is half way between at 0.3 Å. Where a band edge is made of d levels whose shell isn't full, DD-RSH-CAM's gap can be far too wide: by 1 to 3 eV in the monoxides from MnO to NiO (Liu et al., 2020, J. Phys.: Condens. Matter 32, 015502). In our tests it is 0.7 eV too wide in TiO₂, whose shell is empty, and in LiCoO₂, whose cobalt has no moment, it is 6.5 eV where HSE06 gives 4.2.", "As the Fermi level rises through the gap, the defect's charge goes from +1 to 0. (+1/0) lies 4.53 eV above the valence-band top and 1.31 eV below the conduction-band bottom. No negative state was found to be stable in the gap (but no starting structure put a second electron into the first one's distortion).", "Counting from the valence-band top, the study from r²SCAN's energies, in HSE06's gap of 4.8 eV, has (+1/0) at 4.06 eV. That puts (+1/0) 0.75 eV below HSE06's conduction-band bottom. That study's energy at a charge of 0 isn't plain r²SCAN's, whose self-interaction tends to spread a carrier. The trapped electron's energy is taken from its orbital, as calculated in the same structure without that carrier.", "At a charge of +1, it has 6 O at 1.87 Å, where Ga had 6 O at 2.03 Å. At a charge of 0, with one unpaired electron and 84% of the atoms' spin on one Nb, it has 6 O at 1.78 to 1.89 Å, where Ga had 6 O at 2.03 Å.", "With self-interaction taken out, the study in r²SCAN traps an electron 0.75 eV from the conduction-band bottom, at a charge of 0. Methods can differ by half an eV or more on such a carrier, even on one structure.", "At a charge of −1 the extra electrons spread widely from each of the search's usual starting structures that settled in PBEsol, whose conduction band lies too low. A DX centre isn't ruled out."]}, "run_times": {"this_property": ["Our DFT code, r²SCAN DFPT permittivity and Born charges with their ground state (10 atoms, 4×4×4 k-mesh, further k-points of its own for the field's response): 11 s on 4 vCPUs (AMD EPYC).", "Our DFT code, RPA@r²SCAN dielectric matrix at one q-point with its ground state (10 atoms, 4 k-points, 1,177 empty bands, 150 eV screening cutoff): 5 s on 16 vCPUs (AMD EPYC).", "Our DFT code, DD-RSH-CAM single point (10 atoms, 4×4×4 k-mesh): 13 s on 16 vCPUs (Intel Xeon).", "Our DFT code, DD-RSH-CAM's screened stand-in single point with band energies (10 atoms, 4×4×4 k-mesh, bands at 1 k-point): 14 s on 16 vCPUs (AMD EPYC).", "Our DFT code, r²SCAN single point (10 atoms, 4×4×4 k-mesh): 5 s on 4 vCPUs (Intel Xeon).", "Our DFT code, HSE06 single point with band energies (10 atoms, 4×4×4 k-mesh, bands at 1 k-point): 11 s on 16 vCPUs (AMD EPYC).", "Our DFT code, r²SCAN single point with band energies (10 atoms, 5×5×5 k-mesh, bands at 4 k-points): 5 s on 4 vCPUs (Intel Xeon).", "Our DFT code, r²SCAN DFPT Γ-point phonons, permittivity and Born charges with their ground state (10 atoms, 4×4×4 k-mesh, further k-points of its own for the field's response): 54 s on 4 vCPUs (Intel Xeon).", "pydefect, finite-size charge corrections, 13 runs: 2 to 3 s each on 4 vCPUs (AMD EPYC), summing to 34 s.", "Its runs, timed or not, include those on the perfect crystal, and the semilocal search for the defect's structures."]}}